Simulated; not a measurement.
{"formula": "TlNpO3", "space_group": "P4/mbm", "property": "magnetic ordering temperature, exchange couplings and magnons", "method": {"name": "r²SCAN+U (U = 1 eV on Np) fit to collinear orders' energies, with a classical Monte Carlo", "program": "The DFT code and UppASD 6.0.2", "known_error": "Our tests had too few crystals with such spins to give its error."}, "notes": ["The couplings are from the energies of collinear orders, with the relaxed crystal held. 15 runs were made, in cells of up to 20 atoms. The k-meshes have 27 to 54 points. The order's distortion, which is averaged out of the structure, is left out of these runs too. It lowers the calculated order, so the model can understate that order's stability and its ordering temperature.", "The Curie–Weiss temperature is much rougher than an ordering temperature, and can have the wrong sign where couplings compete.", "With the same couplings, quantum spins S would have mean-field and Curie–Weiss temperatures (S + 1)/S times as large as these classical ones.", "With a U the couplings and magnons may still be too strong. Classical spins order too low, which can hide that in the temperature.", "The remaining notes are on the crystal's structure and ground state.", "The ground state's moments on neptunium are the spins alone, without the orbital moments that spin–orbit coupling brings. The real moments on neptunium, and their order, may be quite different, or they may vanish.", "With spin–orbit coupling a gap in r²SCAN+U is usually too narrow, so it needn't be nearer the real one than the gap without.", "r²SCAN+U can choose the wrong magnetic order, or give one to a crystal that really has none."], "caution": "The crystal's structure or ground state is in some doubt; see the notes after the results.", "values": {"neel_temperature_K": null}, "structure": {"cell": {"a": 6.139, "c": 4.341}, "sites": [["Tl", "2a", 0, 0, 0], ["Np", "2c", 0, 0.5, 0.5], ["O", "2d", 0, 0.5, 0], ["O", "4h", 0.2313, 0.7313, 0.5]], "relaxed_in": "r²SCAN+U (U = 1 eV on Np)", "starting_structure": "a calculated one, made by putting other elements into a structure from the Materials Project or the Crystallography Open Database and relaxing it with the learned potential PET-OMat"}, "ground_state": {"method": "r²SCAN+U", "program": "dft", "energy_above_hull_meV_per_atom": 42, "magnetic_order": "antiferromagnetic"}, "notes_on_the_results": {"notes": ["Because of the f moments of Np, none of the figures below is given as a value.", "They are fitted to E = −Σ J e·e over pairs of unit vectors, so a positive J favours parallel spins. There are 6 couplings, out to 8.7 Å, which take in those of longer bonds. The fit has no separate term for 2 bonds within that reach, the shortest at 8.68 Å, so their couplings are either missing or taken in by others. The fit misses the energies by 0.02 meV per spin, where those energies span 14 meV per spin. The spins are Np 2.0 μB, by the orders' net moments. Spin–orbit coupling is left out, and the functional describes the f moments of Np badly, so what follows may be far from the truth.", "The chief couplings in meV, each with the first atom's number of such neighbours and how their spins lie: Np–Np +2.48 (4 at 4.34 Å, parallel), −2.04 (2 at 4.34 Å, opposed), +0.09 (4 at 6.14 Å, parallel), +0.04 (8 at 6.14 Å, opposed), −0.03 (8 at 7.52 Å, opposed), −0.39 (2 at 8.68 Å, parallel).", "All of one atom's couplings add up to: Np +13.4 meV. In such a sum each counts as positive where it favours this order. In the model, parallel spins lie 4.0 meV per spin above this order, with the structure held.", "In the model this order is stable against every small turn, so no spiral, canting or other order lies lower.", "In a classical Monte Carlo (UppASD) it orders at 36 K, against 52 K in mean field. The Curie–Weiss temperature is +21 K for these classical spins.", "Magnons, by UppASD's linear spin-wave theory without anisotropy: their band is 24 meV wide, and long waves travel at 2.6 km/s.", "The remaining notes are on the crystal's structure and ground state.", "Learned potentials relaxed some other structures of this formula and put them higher, and DFT didn't calculate them, so one may still be lower.", "An order of the f orbitals strains the crystal by up to 0.4% and shifts atoms by up to 0.02 Å, which is averaged out in the structure that is given."]}, "run_times": {"this_property": ["r²SCAN+U single point, 15 runs (spin-polarised): from 58 s (10 atoms, 54 k-points) to 3.7 min (20 atoms, 32 k-points) on 4 vCPUs (Intel Xeon), summing to 34 min.", "UppASD, classical Heisenberg Monte Carlo temperature scan with the model's ground state and spin waves (4 spins and 56 couplings per cell, supercells of some thousands of spins): 25 s on 16 vCPUs (AMD EPYC).", "Together these used 2.4 vCPU-hours."]}}